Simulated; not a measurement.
{"formula": "K4VBr6", "space_group": "R-3c", "property": "electric field gradients and quadrupole couplings", "method": {"name": "r²SCAN+U+rVV10 (U = 1 eV on V)", "program": "dft", "known_error": "In our tests on 74 crystals, none a known magnet or with a U, 83 quadrupole couplings lay typically 10% from the measured ones, but small ones can be far off, and in four salts with nearly degenerate d orbitals Fe's Mössbauer splittings were mostly 1.6 to 3 times too large."}, "notes": ["The gradients are for atoms at rest. Vzz is the tensor's principal value of largest size. A coupling is the size of eQVzz/h, for the isotope's tabulated quadrupole moment Q (Stone, IAEA, INDC(NDS)-0833, 2021). A site's number counts its element's sites in the structure's order.", "The gradients are those of the magnetic state, whose order, uneven filling of the orbitals or slight distortion can give a site a gradient or an asymmetry that the structure's symmetry forbids. Where it makes a site's atoms differ, the largest is given. An NQR line leaves out the hyperfine field of that order, which would split it.", "The remaining notes are on the crystal's structure and ground state.", "In our tests on five chlorides and bromides, the gap in r²SCAN with a U was up to 1.5 eV too narrow.", "r²SCAN+U+rVV10 can choose the wrong magnetic order, or give one to a crystal that really has none."], "caution": "The crystal's structure or ground state is in some doubt; see the notes after the results.", "structure": {"cell": {"a": 12.45, "c": 15.421}, "sites": [["K", "6a", 0, 0, 0.25], ["K", "18e", 0.3789, 0, 0.25], ["V", "6b", 0, 0, 0], ["Br", "36f", 0.0325, 0.1902, 0.3997]], "relaxed_in": "r²SCAN+U+rVV10 (U = 1 eV on V)", "starting_structure": "a guess, made by putting other elements into another crystal's structure, and relaxing or resizing it with learned potentials"}, "values": {"sites": {"K1": {"Vzz_1e21_V_per_m2": -1.97, "asymmetry": 0.0, "isotope": "39K", "quadrupole_coupling_size_MHz": 2.88, "highest_NQR_line_MHz": 1.44}, "K2": {"Vzz_1e21_V_per_m2": -1.13, "asymmetry": 0.0, "isotope": "39K", "quadrupole_coupling_size_MHz": 1.65, "highest_NQR_line_MHz": 0.824}, "V": {"Vzz_1e21_V_per_m2": 0.016, "asymmetry": 0.0, "isotope": "51V", "quadrupole_coupling_size_MHz": 0.02, "highest_NQR_line_MHz": 0.004}, "Br": {"Vzz_1e21_V_per_m2": 11.4, "asymmetry": 0.24, "Vzz_axis": "towards a neighbouring V", "isotope": "79Br", "quadrupole_coupling_size_MHz": 85.0, "highest_NQR_line_MHz": 42.9}}}, "ground_state": {"method": "r²SCAN+U+rVV10", "program": "dft", "energy_above_hull_meV_per_atom": 0, "magnetic_order": "antiferromagnetic", "kind_of_order_is_decided_in_this_method": false}, "notes_on_the_results": {"notes": ["By Löwdin's projections, Br's p orbital along the axis of Vzz holds 1.82 electrons, and the two across it 1.93 each on average. These counts move charge from anions to cations, so they compare only between sites with like neighbours, and to about 0.03 electron. In our tests an imbalance of under 0.2 electron followed the gradient poorly.", "The remaining notes are on the crystal's structure and ground state.", "The magnetic order is undecided, since the lowest states are too close to rank with confidence. The spins lie 7.6 Å or more apart and hardly couple, so they would be paramagnetic at all but the lowest temperatures.", "The gap depends on the order: in r²SCAN+U+rVV10 and on the same k-points, another state, with a net moment of 3.0 μB per formula unit, has a gap that is 0.09 eV narrower."]}, "run_times": {"this_property": ["r²SCAN+U+rVV10 single point with electric field gradients (22 atoms, 54 k-points, spin-polarised): 47 s on 16 vCPUs (Intel Xeon).", "r²SCAN+U+rVV10 single point (22 atoms, 54 k-points, spin-polarised): 20 s on 16 vCPUs (AMD EPYC).", "Together these used 18 vCPU-minutes."]}}